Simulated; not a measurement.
{"formula": "CaIn2As2", "space_group": "P6_3/mmc", "property": "refractive index and optical absorption", "method": {"name": "r²SCAN+rVV10 by independent particles, moved to HSE06's gap, without excitons, local fields, phonons or spin–orbit coupling", "program": "dft", "known_error": "In our tests on 54 crystals with direct gaps over 1.2 eV, it missed the refractive index measured below the gap by 3% on average, while Abbe numbers were about a quarter too high, and absorption near the edge was often only half the measured."}, "caution": "Some of these results are doubtful; see the notes after them.", "values": {"refractive_index_at_long_wavelengths": 3.4, "electronic_permittivity": 11.6, "refractive_index_at_589_nm": 3.97, "refractive_index_at_589_nm_by_polarisation": {"across c": 3.91, "along c": 4.09}, "birefringence_at_long_wavelengths": 0.287, "birefringence_at_589_nm": 0.176, "abbe_number": null, "onset_of_direct_absorption_at_1_per_μm_eV": 0.84, "onset_above_band_gap_eV": 0.28, "onset_of_direct_absorption_at_10_per_μm_eV": 2.39, "direct_absorption_at_589_nm_per_μm": 6.6, "efficiency_of_an_ideal_solar_cell_0.5_μm_thick_by_direct_absorption_percent": 14.2}, "structure": {"cell": {"a": 4.154, "c": 17.7}, "sites": [["Ca", "2a", 0, 0, 0], ["In", "4f", "1/3", "2/3", 0.1714], ["As", "4f", "1/3", "2/3", 0.6024]], "relaxed_in": "r²SCAN+rVV10", "starting_structure": "a calculated one, made by putting other elements into a structure from the Materials Project or the Crystallography Open Database and relaxing it with the learned potential PET-OMat"}, "ground_state": {"method": "r²SCAN+rVV10", "program": "dft", "energy_above_hull_meV_per_atom": 0, "magnetic_order": "none"}, "notes_on_the_results": {"notes": ["Every transition is moved up by 0.18 eV, which makes the least direct gap 0.56 eV, as in HSE06. That is also its band gap.", "The transition across r²SCAN+rVV10's least direct gap, at Γ, is allowed: its Kane energy 2|p|²/m is 3.87 eV, as a mean over polarisations (0.00 across c and 12 along c).", "Some polarisation reaches 1 per μm at 0.59 eV, and at 1.53 eV all of them do, a spread of 0.94 eV. By axis, it is first reached at 1.53 eV across c and 0.59 eV along c.", "Up to 8 eV, the mean ε₂, smoothed, has a peak of 26 at 3.8 eV.", "Light of 589 nm lies above the direct gap, so the index there is the real part of a complex one, which we haven't tested and which can change fast with the wavelength. The mean index rises by 0.6592 from 656 to 486 nm, for an Abbe number of 4.5, which doesn't count, since the crystal absorbs at or near those wavelengths.", "Sunlight (AM1.5G) offers 64.1 mA/cm² above the band gap of 0.56 eV, of which a film 500 nm thick on a mirror, with no reflection at its front, absorbs 52.7. With only the radiative loss of a perfect absorber with that gap, a film's efficiency would be 14.2%.", "The onsets share the error of HSE06's gap. In our tests on 27 semiconductors to which it gave under 1 eV, HSE06 missed the measured gap by 0.2 eV on average.", "The remaining notes are on the crystal's structure and ground state.", "In r²SCAN+rVV10, a gap as narrow as this crystal's is often half the real one, or less."]}, "run_times": {"this_property": ["HSE06 single point with band energies (10 atoms, 98 k-points, bands at 1 k-point): 36 s on 16 vCPUs (AMD EPYC).", "r²SCAN+rVV10 single point with independent-particle optics, 2 runs (10 atoms, 162 k-points): 23 s (1 k-point for the optics, 24 empty bands) and 7.3 min (58 empty bands) on 4 vCPUs (AMD EPYC).", "Together these used 41 vCPU-minutes."]}}